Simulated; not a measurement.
{"formula": "YCuMo2O8", "space_group": "P1", "property": "band gap", "method": {"name": "HSE06, without phonons or spin–orbit coupling, but for the values that name the coupling", "program": "dft", "known_error": "In our tests on nine compounds of Cu with an early transition metal, HSE06 was usually too wide, by 0.3 eV on average, and in two such oxides of Ag it was within 0.25."}, "notes": ["Coordinates of k are in the reciprocal axes of the conventional cell.", "The remaining notes are on the crystal's structure and ground state.", "r²SCAN binds monovalent Cu in oxides too weakly against divalent Cu and the metal, by about 0.1 eV for each Cu atom in our test against measurement. So it makes Cu₂O unstable against CuO and Cu, though the real one is stable."], "structure": {"cell": {"a": 4.969, "b": 6.018, "c": 6.021, "alpha": 110.29, "beta": 92.6, "gamma": 112.93}, "sites": [["Y", "1a", 0, 0, 0], ["Cu", "1a", 0.4679, 0.9774, 0.4688], ["Mo", "1a", 0.238, 0.4697, 0.6744], ["Mo", "1a", 0.763, 0.5289, 0.328], ["O", "1a", -0.0016, 0.2527, 0.7883], ["O", "1a", 0.0394, 0.6957, 0.6719], ["O", "1a", 0.4473, 0.29, 0.5214], ["O", "1a", 0.4948, 0.2705, 0.0695], ["O", "1a", 0.5108, 0.7287, 0.9318], ["O", "1a", 0.5558, 0.7111, 0.4777], ["O", "1a", 0.9619, 0.3027, 0.3321], ["O", "1a", 1.0157, 0.7519, 0.2206]], "relaxed_in": "r²SCAN", "starting_structure": "a calculated one from the Alexandria database"}, "values": {"band_gap_eV": 1.74, "gap_type": "indirect", "valence_top_at": "zone-boundary point k = (0.5, −0.5, 0)", "conduction_bottom_at": "zone-boundary point k = (0, 0.5, −0.5)", "least_direct_gap_eV": 1.99, "least_direct_gap_at": "zone-boundary point k = (0, 0.5, −0.5)", "band_gap_with_spin_orbit_eV": 1.73}, "ground_state": {"method": "r²SCAN", "program": "dft", "energy_above_hull_meV_per_atom": 29, "band_gap_eV": 0.89, "magnetic_order": "none"}, "notes_on_the_results": {"notes": ["The gap with spin–orbit coupling is HSE06's, less the 0.01 eV that the coupling takes from the gap in r²SCAN on this structure.", "The remaining notes are on the crystal's structure and ground state.", "Another structure of this formula, in space group Pbca, lies 26 meV per atom below the crystal."]}, "run_times": {"this_property": ["HSE06 single point with band energies (12 atoms, 120 k-points, bands at 5 k-points): 48 s on 16 vCPUs (AMD EPYC).", "r²SCAN+SOC single point with band energies (12 atoms, 120 k-points, with a search for the band edges over many further k-points): 42 s on 16 vCPUs (AMD EPYC).", "Together these used 24 vCPU-minutes.", "Of these, the runs added for a study of the band edges with spin–orbit coupling (methods run: r²SCAN+SOC) used 11 vCPU-minutes.", "A calculation may also rest on runs that weren't added for it."]}}